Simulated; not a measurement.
{"step": "MoOCl4* → MoOCl3* + Cl*", "covered_by": "H*, 9 in the cell, or 7.3 a nm²", "face": "tetragonal MoSi₂(112)", "about": "Part of a network of reactions for the thermal atomic layer deposition of MoSi2 on itself. The slab was cut from the crystal at rev-vdW-DF2's lattice (a = 3.215, c = 7.867 Å), and is 8.3 Å thick, with its lowest 57% of atoms held and Si outermost. In rev-vdW-DF2 it had the lowest surface energy of 19 endings of 9 low-index faces that aren't polar, each in its smallest cell, at chemical potentials midway between those of the film's equilibria with its two neighbouring solids. In rev-vdW-DF2's tests of this slab with Cl, CO and an adatom, a finer k-mesh than the energies' moved an energy of adsorption by up to 0.02 eV (1.8%), a wider cell (where the site was the same) by 0.03 eV (2.3%), and more held layers by 0.09 eV (7.4%), where the percentages are of those energies' mean size. Its outer atoms shift off their symmetric places, in patterns that lie within 0.02 eV a cell of one another. The film is taken to be this form of the crystal, though it may grow in another, or be amorphous.", "method": "Plane-wave PAW DFT in our DFT code. rev-vdW-DF2 made the structures and vibrations, from starts that learned potentials proposed, and r²SCAN+rVV10, optB88-vdW and RPBE are single points on those structures. optB88-vdW is close kin to rev-vdW-DF2, so their agreement shows little. RPBE has no dispersion, so it binds large fragments too weakly, to the slab and to each other. A star marks what is adsorbed. Energies are electronic, with no zero-point energy unless they say so. PET-MAD ran with D3 dispersion. The slab is Mo24Si60, with its lowest 48 atoms held, in a cell of 1.24 nm² by 25 Å, with a dipole correction. Its k-mesh is 2×2 shifted for structures and 3×3 for energies, which are extrapolated from a Gaussian smearing of 0.2 eV. Each energy had a search for lower electronic states. rev-vdW-DF2's also tested for a magnet, and the other methods have spin only where it found one. In a bond or a structure the slab's atoms are marked (s) and the layer's (l), and z is from the slab's highest atom under the layer alone. Atoms count as bonded within 1.22 times the sum of their covalent radii plus 0.1 Å, and hollows of different stacking aren't told apart. Wavenumbers are with the slab held still, so by the reduced mass the stretch of a bond to one of its atoms is too low, by up to about half where that atom is much the lighter. The layer is held still too, so the stretch of a heavy atom's bond to one of its light atoms can be several times too low. The layer's copies are spectators, and whatever the equation names is added to them. Every structure has that same count, which stay whole on the slab but are arranged anew, and its energy is taken against the layer alone, as its own search arranged it, which needn't be the lowest way. What is added can squeeze the spectators into the rest of a small cell, which can cost more than on a wide face at this coverage. Only a metal atom that is added, bare or in a complex, may bond to spectators, and not if one of its ligands is their like. Any other bond to one counts as another species, and so as another step. Whether such a layer would form, or last at a process's temperature, isn't tested here. Each reactant and product is at its lowest found, in a cell of its own with the whole layer. But MoOCl4* was sought by landing the free molecule, so a lower form may lie behind a barrier. A path may pass through such a form, and the values still count from the given one.", "the_layer_alone_in_rev-vdW-DF2": {"copies_by_their_bonds": {"H to 1 Si": 6, "H to 1 Mo and 1 Si": 3}}, "search": "The learned potential PET-MAD began 18 scans and 40 guesses with the bonds half made, tried tops in 96 further arrangements of the spectators, and refined the lowest. DFT tried 3 of its lowest paths, and a lower one may exist. Moves between sites, of the spectators too, are taken to be faster than the step.", "known_errors": ["Against 15 barriers of small molecules on Ru, Rh, Ir and NiAl, derived from measurements (three are those of functionals that match molecular beams, one of them RPBE), the mean absolute error was 0.41 eV (46% of the mean size) in rev-vdW-DF2, 0.50 (55%) in r²SCAN+rVV10, 0.35 (39%) in optB88-vdW and 0.16 (18%) in RPBE. On average rev-vdW-DF2 put the 7 from the gas 0.56 eV (77%) too low, the 5 splittings on the surface 0.29 eV (31%) too low and the 3 recombinations 0.28 eV (22%) too high. In rev-vdW-DF2, 29 differences between them of over 0.2 eV (0.87 on average) were 58% off, and 86% had the right sign. So rev-vdW-DF2 missed our pass mark (0.2 eV and 25%, with differences under 50% off and 85% right in sign). RPBE met it. Trends between faces are barely tested. No measured case had a halogen, a precursor or a large ligand, or was on Mo or a silicide.", "In all 26 whole reactions that were checked against tabulated enthalpies (of metal halides, carbonyls and RuO₄), all four methods put the way from the gaseous precursor to the film too far uphill, by a mean 1.6 to 1.9 eV a molecule (47% to 57% of the mean size). Their spread doesn't show this error, and how it's shared among the steps is unknown.", "That check is of clean faces. Among spectators only two values were checked, water's binding among O on Ru and CO's barrier to burning among O on Rh (with 0.44 of a layer, against the measured 0.5), and the mean absolute error was 0.18 eV (20% of the mean size) in rev-vdW-DF2, 0.33 (37%) in r²SCAN+rVV10, 0.18 (21%) in optB88-vdW and 0.27 (30%) in RPBE. These are too few for a pass.", "A lower arrangement may exist. A fragment that is no step's reactant has seldom had such a start.", "Of 161 random states and tops on covered faces, a search twice as long from another seed found one lower by over 0.1 eV for 29 (18%), by 1.12 eV at most, and only a higher one for 25. It found one for 1 of the 2 that had none.", "In 14 random cases with no spin in the narrower cells, VASP's r²SCAN+rVV10 gave the saddles' heights over their two ends within 0.008 eV of this program's on average (1.0% of their mean size), and 0.04 eV at worst."], "outcome": "The top is a saddle that was converged on DFT's forces, with a negative curvature along its mode. DFT relaxations from its two sides gave the structures before and after it. Those could stop at 0.05 eV/Å, so either may be a shelf and no true minimum.", "top_above_the_reactants_eV": {"covered": {"rev-vdW-DF2": 0.29, "r²SCAN+rVV10": 0.13, "optB88-vdW": 0.29, "RPBE": 0.25, "range": "0.16 eV, 67% of their mean size (0.16 eV without RPBE)"}, "clean": {"rev-vdW-DF2": 0.19, "r²SCAN+rVV10": 0.17, "optB88-vdW": 0.18, "RPBE": 0.07}}, "top_above_the_free_molecule_eV": {"covered": {"rev-vdW-DF2": -2.04, "r²SCAN+rVV10": -2.43, "optB88-vdW": -2.05, "RPBE": -0.36, "range": "2.07 eV, 120% of their mean size (0.39 eV without RPBE)", "signs": "agree"}, "clean": {"rev-vdW-DF2": -2.72, "r²SCAN+rVV10": -3.1, "optB88-vdW": -2.79, "RPBE": -1.48}}, "rise_of_the_top_from_the_clean_face_eV": {"rev-vdW-DF2": 0.69, "r²SCAN+rVV10": 0.67, "optB88-vdW": 0.74, "RPBE": 1.12, "range": "0.45 eV, 56% of their mean size (0.07 eV without RPBE)", "signs": "agree"}, "rates": {"about": "By transition-state theory, at kT/h over the highest in free energy of the top and the two sides, with no tunnelling, diffusion or count of equivalent paths. Where two fragments meet, a constant is per site, and is to be multiplied by both coverages. The adsorbate's atoms vibrate harmonically on a rigid slab, with imaginary modes and those under 50 cm⁻¹ raised to that, which understates the entropy of what is loosely bound. They leave out the layer's own vibrations and the entropy of its arrangements. The products apart have no energy here, so no rise to them is counted.", "°C": [200, 300, 400], "forward": {"rev-vdW-DF2_zero_point_change_to_the_top_eV": -0.01, "rev-vdW-DF2_prefactor_over_the_top_at_300_°C_per_s": "3.1e+12", "log10_rate_constant_per_s": {"rev-vdW-DF2": [9.4, 10.0, 10.4], "r²SCAN+rVV10": [11.2, 11.4, 11.6], "optB88-vdW": [9.4, 10.0, 10.4], "RPBE": [9.9, 10.3, 10.7], "range": [1.8, 1.4, 1.2], "range_without_RPBE": [1.8, 1.4, 1.2]}}, "from_the_gas": {"about": "Of an ideal gas that is trapped at every collision, and then either leaves or takes this step, on 15 sites a nm². It assumes a free way to where the path begins, which may be a ready hole in the layer, so the real chance may be orders of magnitude lower.", "collisions_per_site_and_s_at_10_Pa": [5100.0, 4600.0, 4300.0], "log10_chance_per_collision_if_the_way_in_is_free": {"rev-vdW-DF2": [0.0, 0.0, 0.0], "r²SCAN+rVV10": [0.0, 0.0, 0.0], "optB88-vdW": [0.0, 0.0, 0.0], "RPBE": [-2.0, -2.4, -2.7], "range": [2.0, 2.4, 2.7], "range_without_RPBE": [0.0, 0.0, 0.0]}}}, "in_rev-vdW-DF2": {"apart": {"MoOCl4*": "Mo to 1 Mo and 1 Si; Cl to 1 Si; O to 1 Si"}, "along_the_path": {"before": {"eV_against_the_top_on_the_structures_mesh": -0.13, "parting_Mo1–Cl5_Å": 2.61, "bonded": "Mo to 2 Si; Cl to 1 Si; O to 1 Si"}, "top": {"eV_against_the_top_on_the_structures_mesh": 0.0, "parting_Mo1–Cl5_Å": 3.37, "bonded": "Mo to 2 Si; Cl to 1 Si; O to 1 Si"}, "after": {"eV_against_the_top_on_the_structures_mesh": -0.03, "parting_Mo1–Cl5_Å": 4.29, "bonded": "Mo to 2 Si; Cl to 1 Si; O to 1 Si"}}, "at_the_top": {"bonds_to_the_slab_Å": {"Mo1–Si(s)": [2.57, 2.8], "Cl5–Si(s)": [2.12], "O6–Si(s)": [1.73]}, "own_bonds_Å": {"Mo1–Cl2": 2.31, "Mo1–Cl3": 2.34, "Mo1–Cl4": 2.34, "Mo1–O6": 1.84}, "bader_charge_e": -1.69, "bader_charges_e": {"Mo1": 1.67, "Cl2": -0.44, "Cl3": -0.5, "Cl4": -0.5, "Cl5": -0.71, "O6": -1.21}, "work_function_eV": {"the_layer_alone": 4.85, "with_it": 5.69}, "moment_of_the_cell_μB": 0.9, "wavenumbers_cm-1": "10 54 57 69 84 94 107 127 156 180 200 257 287 305 341 358 515 652", "to_the_nearest_spectators_Å": ["Cl3–H(l) 3.02", "Cl3–H(l) 3.04", "Cl3–H(l) 3.16"], "structure_Å": "Mo1 0.00 0.00 1.84; Cl2 0.40 -0.06 4.12; Cl3 -1.17 -1.99 2.22; Cl4 2.07 1.09 1.77; Cl5 2.57 -2.16 2.08; O6 -1.10 1.46 1.65; Si(s) 0.04 -1.05 -0.51; Si(s) -1.07 1.77 -0.06; Si(s) 2.70 -1.98 -0.03; H(l) -1.00 -4.92 1.51; H(l) 0.53 -3.74 0.40; H(l) -4.24 -1.69 1.52"}}, "doubts": ["The barrier to getting through the layer from the gas has no estimate here, and may be what limits this step.", "Some of these results are doubtful; see the notes after them."], "notes_on_the_results": {"doubts": ["MoOCl4* on the clean face moves distant atoms of the slab by up to 0.46 Å, so its energy may include a change of the face itself.", "On PET-MAD 17 of 64 starts of MoOCl4* on the clean face broke up, so it may split as it lands. Its state is only the lowest that stayed whole.", "On a rigid slab the saddle has no imaginary mode, so its lowest one is left out of the rates.", "The top, with the layer, moves an atom of the slab by about 0.79 Å, so it doesn't simply lie on the face as that was cut.", "The clean face's top moves distant atoms of the slab by up to 0.42 Å, so its energy may include a change of the face itself."]}, "run_times": ["a search for a fragment's layers with the learned potential PET-MAD (113 atoms): 2,880 s on 16 vCPUs (AMD EPYC).", "anneals by molecular dynamics, and relaxations with a learned potential, and not DFT (93 atoms): 134 s on one shared H100.", "relaxations with a learned potential, and not DFT (93 atoms): 2 s on one shared H100.", "rev-vdW-DF2 relaxation of a slab in our DFT code, 5 runs (93 atoms): 46 to 97 s each on 16 vCPUs (AMD EPYC).", "rev-vdW-DF2 single point on a slab in our DFT code, with a search for lower electronic states, 4 runs (93 to 99 atoms): 22 to 310 s each on 16 vCPUs (AMD EPYC).", "a search for a fragment's poses with the learned potential PET-MAD (90 atoms): 503 s on 16 vCPUs (AMD EPYC).", "a search for a step's saddles with the learned potential PET-MAD, 2 runs (90 to 99 atoms): 1,440 to 3,437 s each on 16 vCPUs (AMD EPYC).", "a search for a fragment's poses among spectators with the learned potential PET-MAD (99 atoms): 670 s on 16 vCPUs (AMD EPYC).", "rev-vdW-DF2 search for a saddle and its ends in our DFT code, with the learned potential PET-MAD choosing the steps (99 atoms): 4,969 s on 16 vCPUs (Intel Xeon).", "r²SCAN+rVV10 single point on a slab in our DFT code, with a search for lower electronic states, 2 runs (93 to 99 atoms): 157 to 941 s each on 16 vCPUs (AMD EPYC, Intel Xeon).", "optB88-vdW single point on a slab in our DFT code, with a search for lower electronic states, 2 runs (93 to 99 atoms): 42 to 374 s each on 16 vCPUs (AMD EPYC, Intel Xeon).", "RPBE single point on a slab in our DFT code, with a search for lower electronic states, 2 runs (93 to 99 atoms): 32 to 152 s each on 16 vCPUs (AMD EPYC).", "rev-vdW-DF2 force constants of an adsorbate by finite differences in our DFT code (99 atoms): 1,506 s on 16 vCPUs (Intel Xeon)."]}